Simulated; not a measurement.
{"defect": "N in place of O", "place": "5.6 Å into the amorphous SiO₂ from interface 2, GaN(1-100) under SiO₂", "stack": "SiO₂ on GaN(1-100)", "series": ["N on the O site of amorphous SiO₂ in a stack of SiO₂ on GaN(1-100), by its depth at interface 2, GaN(1-100) under SiO₂"], "model": "The clean cell has 269 atoms and is 12.7 × 10.4 Å in the plane. It repeats 13 Å of GaN and 12 Å of amorphous SiO₂, with no vacuum. In the plane the GaN has r²SCAN's lattice constant (a = 3.184 Å). The film is one small, fully bonded network of about 2.2 g/cm³, which stands in for the glass. Each face has seven Ga–O and seven N–Si bonds to the film. The cell is one of 48 networks that were annealed by switching bonds under a model of springs, with four H atoms on chosen sorts of site. The learned potential PET-MAD relaxed the lowest, and r²SCAN chose among eight for a low energy, a clean gap, a small field in the channel and a usual density. The cell was aged until 47 anneals and pushes with PET-MAD proposed nothing that r²SCAN put 0.01 eV lower. r²SCAN then relaxed its atoms and its period. A real interface has many local structures, and this is only one.", "method": "Plane-wave PAW DFT in our DFT code, with waves that fade out about a cutoff of 510 eV and end at 561, the one k-point (¼, ¼, ¼) and 0.01 eV of Gaussian smearing. The meta-GGA r²SCAN and the screened hybrid HSE06 each relaxed all the atoms, at a fixed lattice. The learned potential PET-MAD, which knows no charge, relaxed 48 starts near this site and proposed 10 forms. Rough neutral single points, and then the relaxed states' orbitals, suggested which charges could be stable with the Fermi level between about -1.1 and 4.8 eV on HSE06's scale below. No charge past ±4 was tried, nor past ±2 in a cell that differs from the clean one only by an O atom or an added H. r²SCAN relaxed the likeliest forms, and some that were built by rule, with the charge +3, +2, +1, 0 or −1. In each charge that it held, it also relaxed any new form among the lowest two that another learned potential found from those forms and 32 or more distortions. That search had two rounds, whose starts and forms are counted together, repeats included. The second had more and other distortions, and handed up to twice as many forms to r²SCAN. HSE06 relaxed the lowest of them and further starts, with the charge +2, +1, 0 or −1. Each charge's lowest state was then solved again, in every functional, with a free spin and a search for lower electronic states. A charge counts only if it stays at the defect. Its periodic images are removed by this study's own solution of Komsa and Pasquarello's model, with a Gaussian charge and a fitted dipole between layers of calculated permittivity, lined up at the far atoms. As a check, HSE06 relaxed each state again in a cell of twice the area, without that search. A layer's band edges are calculated apart, in the same functional on a k-mesh, and lined up by the potential at its inner atoms. They are the bulk material's, and lack a thin layer's confinement, though a monolayer's are those of the lone sheet. A crystal's have r²SCAN's shift from spin–orbit coupling, which nothing else has, and a glass's lie in the tails of its bands. No energy has vibrations or temperature.", "known_errors": "Against 10 measured levels of dangling bonds at Si and SiC under SiO₂, HSE06 was 0.58 eV off on average (28% of the gap). That failed our check, as it did no better between like cases than predicting no change. On Si its +1/0 levels were on average 0.31 eV too low (28%), and its 0/−1 levels 0.13 eV too high (12%). On SiC those of a C adatom over a second-layer C, which may not be the measured centre, were 2.01 eV too high (62%). On the hollow site, which was tried afterwards, its +1/0 level was 0.43 eV too low (13%), and its 0/−1 level 0.92 eV too high (28%). Against 46 measured levels of main-group defects in bulk crystals, placed in the middle of such stacks' channels, HSE06 gave a value for 43, and was 0.13 eV off on average (7% of the gap). That missed our marks, but beat predicting no change between like cases. Against 24 measured levels of transition metals placed likewise, HSE06 was 0.18 eV off on average (13% of the gap). That passed our check. Against 9 measured levels in insulators, which are less surely assigned, HSE06 gave a value for 7, and was 0.54 eV off on average (8% of the insulator's calculated gap), mostly too low. That missed our marks, but beat predicting no change between like cases. Against 36 measured valence offsets at insulators, HSE06 was 0.73 eV off on average (36% of their size), mostly too low. That missed our marks, but beat predicting no change between like cases. HSE06's isotropic hyperfine couplings were a median of 22% from 9 measured ones. That missed our marks, but beat predicting no change between like cases. A 4×4 k-mesh moved r²SCAN's formation energies of seven defects by up to 0.03 eV (about 1%) in a stack on Si that is 12 Å wide, and a Si vacancy's by 0.18 eV (about 5%) in one of 11 Å. The search for forms had one round unless the method says two, and it can miss a lower one, above all in a glass. After one round, a harder search put some charge over 0.1 eV lower in r²SCAN in 18 of 70 random defects, by 0.55 eV on average (19% of those formation energies) and up to 1.3. After two, a third round did so in 8 of 50 others, by 0.47 eV on average (23% of those formation energies) and up to 1.0. A state with fewer than two unpaired electrons had our DFT code's light search for lower electronic states, and its standard one lowered none of 180 such states. In 139 defects, VASP's r²SCAN levels on the same structures differed by 0.02 eV on average (0.8% of the first layer's HSE06 gap).", "notes": ["The defect may have further levels in its own layer's wider gap, since a charge whose orbital lies in the bands of GaN can't be kept on it here."], "conventions": "Edges, levels and orbitals count from each functional's own valence edge of GaN, where that layer comes nearest to the defect. A formation energy has the Fermi level there, and exchanges atoms with N₂ molecules and O₂ molecules. Atoms keep their numbers in the clean stack. The near atoms' places count from the defect's centre, with z across the layers. Each is at its periodic image nearest that, so a bond may cross the cell's edge. An IAO charge is an atom's charge in our DFT code's intrinsic atomic orbitals. A distortion includes any shift of whole layers against each other, which so small a cell can exaggerate.", "the_site_in_the_clean_stack_in_HSE06": {"atoms": [{"atom": "O264", "bonds_angstrom": ["Si 1.602", "Si 1.611"], "bond_angles_degrees": [147.7], "iao_charge": -0.93}]}, "band_edges_eV": {"HSE06": {"GaN": {"valence": 0.0, "conduction": 3.21}, "amorphous SiO₂": {"valence": -1.09, "conduction": 6.38}}, "HISS": {"GaN": {"valence": 0.0, "conduction": 4.06}, "amorphous SiO₂": {"valence": -1.33, "conduction": 7.21}}, "TASK": {"GaN": {"valence": 0.0, "conduction": 3.11}, "amorphous SiO₂": {"valence": -0.92, "conduction": 7.57}}, "r²SCAN": {"GaN": {"valence": 0.0, "conduction": 2.36}, "amorphous SiO₂": {"valence": -0.81, "conduction": 5.55}}, "G₀W₀ from HSE06, in the bulk crystal, on HSE06's scale, with no like correction to the defect's levels": {"known_error": "G₀W₀'s edges aren't shown to be better than the hybrids'. It has no vertex terms or vibrations, its gap of Si is 1.41 eV, or 26% over the 1.12 measured at room temperature, and a start from r²SCAN made seven crystals' gaps 6 to 15% narrower.", "GaN": {"valence": -0.8, "conduction": 3.11}}}, "lowest held charges as the Fermi level rises through the gap of GaN": {"HSE06": ["+1", "0", "−1"], "HISS": ["+1", "0", "−1"], "TASK": ["0", "−1"], "r²SCAN": ["0", "−1"]}, "charge_transition_levels": [{"charges": "+1/0", "eV": {"HSE06": 0.11, "HISS": 0.49, "TASK": -0.28}, "against GaN": {"in the gap": ["HSE06", "HISS"], "under the valence edge": ["TASK"]}, "in_HSE06": {"both_charges_can_be_the_lowest": true, "from the edges of GaN, eV": {"over_valence": 0.11, "under_conduction": 3.11}, "from the edges of amorphous SiO₂, eV": {"over_valence": 1.2, "under_conduction": 6.27}, "at the fixed atoms of charge +1": {"vertical_level_eV": 1.63, "relaxation_energy_eV": 1.53}, "eV in a cell of twice the area": 0.15}}, {"charges": "0/−1", "eV": {"HSE06": 2.56, "HISS": 3.12, "TASK": 2.02, "r²SCAN": 1.99}, "against GaN": {"in the gap": ["HSE06", "HISS", "TASK", "r²SCAN"]}, "in_HSE06": {"both_charges_can_be_the_lowest": true, "mass_weighted_distortion_angstrom_root_u": 2.3, "from the edges of GaN, eV": {"over_valence": 2.56, "under_conduction": 0.65}, "from the edges of amorphous SiO₂, eV": {"over_valence": 3.65, "under_conduction": 3.82}, "at the fixed atoms of charge 0": {"vertical_level_eV": 3.75, "relaxation_energy_eV": 1.19}, "at the fixed atoms of charge −1": {"vertical_level_eV": 1.27, "relaxation_energy_eV": 1.29}, "eV in a cell of twice the area": 2.55}}], "U = E(q+1) + E(q−1) − 2E(q), in eV, by q": {"0": {"HSE06": 2.46, "HISS": 2.63, "TASK": 2.31}}, "charge_states": [{"charge": "+1", "formation_energy_eV": {"HSE06": 5.33, "HISS": 5.03}, "in_HSE06": {"net_spin_moment_mu_B": 2, "atoms": [{"atom": "N270", "bonds_angstrom": {"Si173": 1.793, "Si179": 1.801}, "bond_angles_degrees": [157.9], "iao_charge": -0.31}], "new_bonds_angstrom": {"Si173–N270": 1.79, "Si179–N270": 1.8}, "largest_move_of_a_host_atom_angstrom": {"within 5 Å": 0.25, "beyond": 0.07}, "hirshfeld_spins": {"N270": 1.58}, "hyperfine_couplings_MHz": [{"atom": "N270", "isotope": "N-14", "isotropic": 27.7, "principal_values": [-16.5, 49.5, 50.1]}, {"atom": "Si173", "isotope": "Si-29", "isotropic": 23.8, "principal_values": [22.5, 24.3, 24.5]}, {"atom": "Si179", "isotope": "Si-29", "isotropic": 22.7, "principal_values": [22.1, 22.7, 23.3]}, {"atom": "O226", "isotope": "O-17", "isotropic": -8.9, "principal_values": [-16.1, -6.0, -4.7]}], "localised_orbitals": [{"eV": 0.59, "spin": "down", "filling": 0.0, "share_on_the_near_atoms": 0.98, "largest_shares": {"N270": 0.78}}, {"eV": 0.68, "spin": "down", "filling": 0.0, "share_on_the_near_atoms": 0.98, "largest_shares": {"N270": 0.78}}], "included_correction_for_periodic_images_eV": 0.22, "near_atoms_angstrom": {"N270": [-0.31, -0.01, 0.07], "Si173": [-0.48, 1.75, -0.23], "Si179": [-0.61, -1.78, -0.13], "O250": [0.11, 1.9, -1.68], "O255": [0.76, -2.43, 0.36], "O267": [0.22, 2.45, 1.02], "O213": [-0.91, -1.84, -1.72], "O218": [-2.06, 1.86, -0.34], "O226": [-1.89, -1.9, 0.83], "O216": [2.78, -1.34, -0.91], "O249": [2.05, 0.46, -2.58], "O251": [3.18, 1.21, -0.38], "Si176": [2.4, -2.5, 0.12], "Si166": [3.17, 0.06, -1.53], "Si191": [1.1, 1.68, -2.95], "Si178": [-2.34, -2.25, -2.46], "O237": [-3.38, -1.09, -2.04]}}, "change of HSE06's formation energy in a cell of twice the area, eV": -0.04}, {"charge": "0", "formation_energy_eV": {"HSE06": 5.43, "HISS": 5.53, "r²SCAN": 5.35}, "in_HSE06": {"net_spin_moment_mu_B": 1, "atoms": [{"atom": "N270", "bonds_angstrom": {"Si173": 1.687, "Si179": 1.702}, "bond_angles_degrees": [142.8], "iao_charge": -0.8}], "new_bonds_angstrom": {"Si173–N270": 1.69, "Si179–N270": 1.7}, "largest_move_of_a_host_atom_angstrom": {"within 5 Å": 0.13, "beyond": 0.08}, "hirshfeld_spins": {"N270": 0.77}, "hyperfine_couplings_MHz": [{"atom": "N270", "isotope": "N-14", "isotropic": 24.2, "principal_values": [-16.4, -15.6, 104.6]}, {"atom": "Si173", "isotope": "Si-29", "isotropic": 41.4, "principal_values": [38.9, 42.2, 43.0]}, {"atom": "Si179", "isotope": "Si-29", "isotropic": 37.4, "principal_values": [34.6, 38.2, 39.4]}, {"atom": "O213", "isotope": "O-17", "isotropic": -17.1, "principal_values": [-27.5, -12.0, -11.8]}], "localised_orbitals": [{"eV": -0.61, "spin": "up", "filling": 1.0, "share_on_the_near_atoms": 0.89, "largest_shares": {"N270": 0.62}}, {"eV": -0.17, "spin": "down", "filling": 1.0, "share_on_the_near_atoms": 0.92, "largest_shares": {"N270": 0.67}}, {"eV": 2.92, "spin": "down", "filling": 0.0, "share_on_the_near_atoms": 0.98, "largest_shares": {"N270": 0.75}}], "included_correction_for_periodic_images_eV": 0.0, "near_atoms_angstrom": {"N270": [0.0, 0.0, 0.0], "Si173": [-0.48, 1.6, -0.22], "Si179": [-0.55, -1.61, -0.12], "O250": [-0.01, 2.01, -1.7], "O255": [0.73, -2.51, 0.35], "O267": [0.18, 2.43, 1.01], "O213": [-0.89, -1.82, -1.72], "O226": [-1.86, -1.82, 0.82], "O218": [-2.08, 1.82, -0.28], "O249": [1.96, 0.49, -2.5], "O216": [2.78, -1.35, -0.88], "Si176": [2.35, -2.51, 0.13], "Si166": [3.11, 0.06, -1.5], "O251": [3.24, 1.24, -0.39], "Si191": [1.03, 1.72, -2.89], "Si178": [-2.3, -2.25, -2.44], "O237": [-3.38, -1.1, -2.07]}}, "change of HSE06's formation energy in a cell of twice the area, eV": 0.0}, {"charge": "−1", "formation_energy_eV": {"HSE06": 7.99, "HISS": 8.65, "r²SCAN": 7.34}, "in_HSE06": {"net_spin_moment_mu_B": 0, "atoms": [{"atom": "N270", "bonds_angstrom": {"Si173": 1.607, "Si179": 1.612}, "bond_angles_degrees": [136.3], "iao_charge": -1.25}], "new_bonds_angstrom": {"Si173–N270": 1.61, "Si179–N270": 1.61}, "largest_move_of_a_host_atom_angstrom": {"within 5 Å": 0.17, "beyond": 0.15}, "localised_orbitals": [{"eV": 2.08, "spin": "both", "filling": 1.0, "share_on_the_near_atoms": 0.98, "largest_shares": {"N270": 0.73}}, {"eV": 2.35, "spin": "both", "filling": 1.0, "share_on_the_near_atoms": 0.99, "largest_shares": {"N270": 0.74}}], "included_correction_for_periodic_images_eV": 0.22, "near_atoms_angstrom": {"N270": [0.04, -0.01, 0.18], "Si173": [-0.43, 1.48, -0.19], "Si179": [-0.51, -1.5, -0.09], "O250": [0.06, 2.05, -1.66], "O213": [-0.89, -1.83, -1.71], "O255": [0.72, -2.56, 0.31], "O218": [-2.04, 1.75, -0.36], "O267": [0.12, 2.55, 0.96], "O226": [-1.88, -1.9, 0.78], "O216": [2.82, -1.36, -0.89], "O249": [2.02, 0.5, -2.56], "Si176": [2.32, -2.5, 0.13], "Si166": [3.11, 0.07, -1.49], "O251": [3.24, 1.25, -0.4], "Si191": [1.03, 1.71, -2.86], "Si178": [-2.28, -2.25, -2.4], "O237": [-3.4, -1.13, -2.07]}}, "change of HSE06's formation energy in a cell of twice the area, eV": -0.02, "higher_forms_without_the_electronic_search": {"r²SCAN": [{"eV_higher": 1.19, "net_spin_moment_mu_B": 0, "new_bonds_angstrom": {"Si166–N270": 1.8, "Si173–N270": 1.72, "Si179–N270": 1.73}, "broken_bonds_angstrom": {"Si166–O241": 2.94}}]}}], "to_add_to_HSE06's_formation_energies_eV": {"with N from GaN that is in equilibrium with the element Ga": 1.12, "with O from amorphous SiO₂ that is in equilibrium with the element Si": -4.29}, "charges_tried_and_not_held": {"HSE06": {"+2": "the charge or a change of bonds went elsewhere in the stack"}, "r²SCAN": {"+3": "a hole lay in the stack's own filled states, wholly or in part", "+2": "a hole lay in the stack's own filled states, wholly or in part", "+1": "a hole lay in the stack's own filled states, wholly or in part"}}, "agreement_of_the_functionals": {"formation_energies_of_one_sign": "3 of 3"}, "run_times": ["r²SCAN relaxation in our DFT code (269 atoms): 61 s on 16 vCPUs (AMD EPYC).", "search of the defect's forms with the learned potential PET-MAD, 2 runs (269 atoms): 239 to 392 s each on 16 vCPUs (AMD EPYC).", "r²SCAN single point with a search for lower states in our DFT code (269 atoms): 144 s on 16 vCPUs (AMD EPYC).", "r²SCAN rough single points on the proposed forms in our DFT code, 2 runs (269 atoms): 60 to 209 s each on 16 vCPUs (AMD EPYC 9755, Intel Xeon 6975P-C).", "r²SCAN relaxation in our DFT code, 16 runs (269 atoms): 12 to 42 s each on one H100.", "relaxations with a learned potential, and not DFT, 4 runs (269 atoms): 4 to 15 s each on one shared H100.", "r²SCAN single point with a search for lower states in our DFT code, 2 runs (269 atoms): 13 to 16 s each on one H100.", "HSE06 relaxation in our DFT code (269 atoms): 459 s on 16 vCPUs (AMD EPYC).", "HSE06 single point with a search for lower states in our DFT code (269 atoms): 43 s on one H200.", "HSE06 relaxation in our DFT code, 7 runs (269 to 538 atoms): 17 to 102 s each on one H100.", "HSE06 single point with a search for lower states in our DFT code, 6 runs (269 atoms): 44 to 136 s each on one H100.", "HISS single point with a search for lower states in our DFT code, 3 runs (269 atoms): 60 to 173 s each on one H100.", "HISS single point with a search for lower states in our DFT code (269 atoms): 66 s on one H200.", "TASK single point with a search for lower states in our DFT code, 3 runs (269 atoms): 13 to 40 s each on one H100.", "TASK single point with a search for lower states in our DFT code (269 atoms): 142 s on 16 vCPUs (AMD EPYC).", "HSE06 relaxation in our DFT code (538 atoms): 42 s on one H200."]}